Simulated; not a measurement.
{"formula": "Hf4VSn", "space_group": "C2/c", "property": "relaxed structure and formation energy", "method": {"name": "r²SCAN", "program": "dft", "known_error": "On alloys and other crystals with few anions or none in our tests, it missed measured formation enthalpies by 0.05 eV per atom and volumes by 1.5% on average. Its competing phases and elements may have used any of our builds. Put on one zero, their energies agreed within 0.13 meV per atom in nine of ten, but about one magnetic run in fifty ended in another state."}, "notes": ["A learned potential took the relaxation's first steps, and DFT finished it. No distortion of lower symmetry was looked for, except any that an order of spins or orbitals brings, so the crystal may be unstable against one.", "The values with spin–orbit coupling rest on a further run, with no atom moved and the spins started along c. All the others leave it out.", "The hull is built from a list of measured and predicted phases of these elements, in the same method. Most of those were relaxed by a learned potential and then loosely by DFT, which in a few left the potential's cell as it was.", "In our tests the cohesive energies of 22 transition metals missed by 0.4 eV per atom on average, and a compound carries its elements' errors in proportion.", "The states at the Fermi level are averaged over about 0.1 eV.", "A label such as Hf1 counts that element's sites, in the structure's order.", "The formation energy is relative to hcp Hf, bcc V and grey Sn.", "Our list of phases has no other structure of this formula, so none was compared.", "r²SCAN puts grey tin, the reference for Sn, about 0.1 eV per atom too far below white tin, the metal (against the real difference in Mehl et al., arXiv:2010.07168). So a metal's formation energy can be about 0.1 eV too high for each Sn atom, as our fit to measured intermetallics also finds, with a wide scatter. That changes its energy above the hull only where elemental Sn is a competing phase."], "caution": "Some of these results are doubtful; see the notes after them.", "structure": {"cell": {"a": 8.004, "b": 12.374, "c": 5.533, "beta": 111.12}, "sites": [["Hf", "8f", 0.1037, 0.1811, 0.0619], ["Hf", "8f", 0.2161, 0.4163, 0.3553], ["V", "4e", 0, 1.0001, 0.25], ["Sn", "4e", 0, 0.6188, 0.25]], "relaxed_in": "r²SCAN", "before_relaxation": {"source": "a calculated one from the Alexandria database", "space_group": "C2/c", "cell": {"a": 8.03, "b": 12.377, "c": 5.519, "beta": 110.28}, "sites": [["Hf", "8f", 0.106, 0.181, 0.0621], ["Hf", "8f", 0.2163, 0.4153, 0.3576], ["V", "4e", 0, 0.9998, 0.25], ["Sn", "4e", 0, 0.6181, 0.25]]}}, "values": {"formation_energy_eV_per_atom": -0.09, "energy_above_hull_meV_per_atom": 115, "cohesive_energy_eV_per_atom": 5.65, "band_gap_eV": 0.0, "states_at_fermi_level_per_eV_per_atom": 0.99, "unenhanced_sommerfeld_coefficient_mJ_per_K2_per_mol_of_atoms": 2.34, "density_g_per_cm3": 11.48, "volume_Å3_per_atom": 21.3, "magnetic_order": "ferromagnetic", "kind_of_order_is_decided_in_this_method": false, "net_moment_μB_per_formula_unit": 0.29, "formation_energy_with_spin_orbit_eV_per_atom": -0.093, "band_gap_with_spin_orbit_eV": 0.0, "states_at_fermi_level_with_spin_orbit_per_eV_per_atom": 1.01, "dimensions_of_bonding": 3, "is_polar": false, "nearest_neighbours_Å": {"Hf–V": 2.72, "Hf–Sn": 2.96}, "neighbours": {"Hf1": "2 V at 2.72 and 2.77 Å, 2 Sn at 2.96 and 3.06 Å and 8 Hf at 3.09 to 3.54 Å", "Hf2": "2 V at 2.73 and 2.74 Å, 3 Sn (1 at 2.98, 1 at 3.20 and 1 at 3.27 Å) and 8 Hf at 3.13 to 3.54 Å", "V": "8 Hf at 2.72 to 2.77 Å and 2 V at 2.77 Å", "Sn": "10 Hf at 2.96 to 3.27 Å"}, "lowest_mixture_of_other_formulas": [{"formula": "Hf", "share_of_atoms": 0.444}, {"formula": "HfV2Sn", "space_group": "Fm-3m", "share_of_atoms": 0.333, "formation_energy_eV_per_atom": -0.328, "structure_is_from": "our own calculations"}, {"formula": "Hf5Sn3", "space_group": "P6_3/mcm", "share_of_atoms": 0.222, "formation_energy_eV_per_atom": -0.433, "structure_is_from": "the Materials Project"}], "energy_above_that_mixture_meV_per_atom": 115}, "notes_on_the_results": {"notes": ["The magnetic order is undecided, since the lowest states are too close to rank with confidence. DFT often gives a metal weak moments that the real one lacks, so this one's may not be real."]}, "run_times": {"relaxation_and_ground_state": ["The learned potential PET-OMat, first guess at the structure, which DFT may not use (12 atoms): 11 s on 4 vCPUs (AMD EPYC).", "r²SCAN single point (12 atoms, 36 k-points, spin-polarised): 55 s on 4 vCPUs (Intel Xeon).", "r²SCAN single point, 10 runs (12 atoms): from 17 s (200 k-points, light settings) to 1.8 min (360 k-points, spin-polarised) on 16 vCPUs, summing to 8.8 min.", "r²SCAN relaxation (12 atoms, 175 k-points, spin-polarised, 6 steps): 80 s on 16 vCPUs (Intel Xeon).", "r²SCAN single point with band energies (12 atoms, 360 k-points, bands at 250 k-points, spin-polarised): 1.8 min on 16 vCPUs (Intel Xeon).", "r²SCAN single point with density of states (12 atoms, 90 k-points, 720-point k-mesh for the density of states, spin-polarised): 25 s on 16 vCPUs (AMD EPYC).", "r²SCAN+SOC single point with density of states (12 atoms, 90 k-points, 720-point k-mesh for the density of states): 3.1 min on 16 vCPUs (Intel Xeon).", "Together these used 4.2 vCPU-hours."]}}